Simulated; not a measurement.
{"formula": "Li2GeO3", "space_group": "Cmc2_1", "property": "relaxed structure and ground state", "method": {"name": "r²SCAN", "program": "VASP 6.6.1", "in_general": "The crystal is relaxed with density functional theory in VASP, a plane-wave PAW code, using r²SCAN, a meta-GGA functional, with spin. DFT starts from a learned potential's guess (PET-MAD or PET-OMat) where that lies near the starting structure, and from the starting structure too where the guess goes far. A few collinear magnetic orders are tried wherever a moment survives, and the relaxation keeps the starting symmetry unless such an order lowers it. All this is at 0 K, for perfectly ordered crystals, without zero-point energy, spin–orbit coupling, a Hubbard U or long-range dispersion forces. VASP gives the energies, forces and stresses, and our own optimiser moves the atoms and the cell, with the stress corrected for the finite cutoff."}, "values": {"volume_Å3_per_atom": 10.62, "density_g_per_cm3": 3.5, "formation_energy_eV_per_atom": -2.119, "cohesive_energy_eV_per_atom": 4.69, "band_gap_eV": 4.37, "least_direct_gap_eV": 4.47, "magnetic_order": "none"}, "structure": {"cell": {"a": 9.602, "b": 5.461, "c": 4.862}, "sites": [["Li", "8b", 0.175, 0.1581, 0], ["Ge", "4a", 0, 0.3212, 0.4918], ["O", "4a", 0, 0.3648, 0.8632], ["O", "8b", 0.1534, 0.1816, 0.3977]], "relaxed_in": "r²SCAN", "starting_structure": "a measured one from the Crystallography Open Database", "before_relaxation": {"space_group": "Cmc2_1", "cell": {"a": 9.634, "b": 5.481, "c": 4.843}, "sites": [["Li", "8b", 0.1758, 0.156, 0], ["Ge", "4a", 0, 0.3218, 0.4847], ["O", "4a", 0, 0.3685, 0.855], ["O", "8b", 0.1522, 0.1827, 0.3933]]}}, "measured": ["Measured at an unlisted temperature: a = 9.634 Å, b = 5.481 Å and c = 4.843 Å (Zeitschrift für Kristallographie 154, 77, 1981; COD 8103600). The relaxed volume is 0.3% smaller. In the measured cell, the relaxed fractional coordinates put every atom within 0.03 Å of its measured place."], "notes_on_the_results": {"notes": ["Relaxed Li₂GeO₃: space group Cmc2_1, 12 atoms in the primitive cell, 10.62 Å³ per atom, 3.50 g/cm³", "Neighbours: Li has 4 O (2 at 1.93, 1 at 1.95 and 1 at 2.13 Å) [LiO₄ tetrahedron, uneven bonds, angles 101 to 117°]. Ge has 4 O (2 at 1.72, 1 at 1.82 and 1 at 1.83 Å) [GeO₄ tetrahedron, angles 103 to 118°]. O1 has 2 Ge at 1.82 and 1.83 Å (118° apart) and 2 Li at 2.13 Å. O2 has 1 Ge at 1.72 Å and 3 Li (2 at 1.93 and 1 at 1.95 Å). The shortest Li–Li distance is 2.98 Å, Li–Ge 3.06 Å and Ge–Ge 3.12 Å.", "Formation energy: −2.119 eV per atom, from bcc Li (space group Im-3m), Ge (space group Fd-3m) and O₂ molecules.", "Magnetism: no moments survive from a start with parallel spins.", "Band gap (r²SCAN): 4.37 eV, indirect, from the zone-boundary point k = (0, 0, 0.5) to Γ. The least direct gap is 4.47 eV, at Γ. Here k is in the reciprocal axes of the conventional cell."]}, "run_times": {"this_calculation": ["VASP, r²SCAN single point, 2 runs (12 atoms): 3.2 min (144 k-points) and 4.8 min (48 k-points, spin-polarised, light settings) on 4 vCPUs (AMD EPYC).", "The learned potential PET-OMat, finite-difference Hessian to precondition DFT's relaxation (12 atoms): 10 s on 4 vCPUs (AMD EPYC).", "VASP, r²SCAN relaxation (12 atoms, 48 k-points, 3 steps): 5.7 min on 4 vCPUs (AMD EPYC).", "VASP, r²SCAN single point with band energies (12 atoms, 96 k-points, bands at 128 k-points): 8.1 min on 4 vCPUs (AMD EPYC).", "Together these used 88 vCPU-minutes."]}}